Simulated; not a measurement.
{"formula": "SrGa2O4", "space_group": "P2_1/c", "property": "point defect", "of": {"defect": "interstitial Ga"}, "method": {"name": "DD-RSH-CAM supercell at one k-point, with the atoms relaxed from where r²SCAN left them after a search in PBEsol, and corrected for its size, with r²SCAN's changes of energy in a larger supercell of 224 atoms", "program": "VASP 6.6.1, with our DFT code for the band gap and the permittivities, and pydefect 0.10.1 for the correction", "known_error": "This sort of defect wasn't checked systematically, but donors' levels deeper than 0.1 eV were 0.4 eV from measured ones on average, and anion vacancies' 0.2 eV; those tests had no larger supercell and no relaxation in the hybrid."}, "notes": ["Charges from +3 to +1 were calculated, in a supercell of 112 atoms whose images lie 12.0 Å apart. There, at one mean-value k-point, away from Γ, VASP relaxed 66 defect structures with PBEsol, and then, with r²SCAN, the best at each charge that the defect held. A relaxation stops, often at its first step in the second functional, once it is predicted to gain under 4 meV more in the first or 8 meV in the second, and that gain is counted. One that runs out of steps may have up to 50 meV left. The size correction (after Kumagai and Oba) uses a static permittivity of 8.9 to 13.2 by axis.", "Only its likeliest places were calculated, so a lower one may have been missed. Only the nearest neighbours are listed, so longer bonds may be left out.", "In our tests on nine oxides of Zn, Cd or main-group metals, DD-RSH-CAM's gap was always wider than the measured one, by 0.7 eV on average. So this gap may be too wide, and levels may lie nearer one edge or both than is given.", "The remaining notes are on the crystal's structure and ground state.", "The gap in r²SCAN is typically 20 to 30% too narrow, by our tests."], "caution": "Some of these results are doubtful; see the notes after them.", "values": {"host_band_gap_eV": 6.62, "stable_charges": null, "transition_levels": [{"charges": "+3/+1", "above_valence_band_eV": 4.53, "below_conduction_band_eV": 2.09}, {"charges": "+1/0", "above_valence_band_eV": null, "below_conduction_band_eV": null}]}, "structure": {"cell": {"a": 8.119, "b": 10.752, "c": 12.002, "beta": 131.05}, "sites": [["Sr", "4e", 0.2035, 0.1532, 0.1994], ["Sr", "4e", 0.2208, 0.6089, 0.2256], ["Ga", "4e", 0.1683, 0.1144, 0.905], ["Ga", "4e", 0.2585, 0.6142, 0.9296], ["Ga", "4e", 0.3486, 0.1371, 0.5677], ["Ga", "4e", 0.4025, 0.6348, 0.593], ["O", "4e", 0.0829, 0.5353, 0.7498], ["O", "4e", 0.1056, 0.2413, 0.4542], ["O", "4e", 0.1852, 0.7164, 0.4163], ["O", "4e", 0.2449, 0.5197, 0.0524], ["O", "4e", 0.3165, 0.0266, 0.0794], ["O", "4e", 0.3144, 0.1165, 0.8355], ["O", "4e", 0.4524, 0.135, 0.472], ["O", "4e", 0.4637, 0.7176, 0.7516]], "relaxed_in": "r²SCAN", "starting_structure": "a calculated one from the Materials Project"}, "ground_state": {"method": "r²SCAN", "program": "our DFT code", "energy_above_hull_meV_per_atom": 0, "magnetic_order": "none"}, "notes_on_the_results": {"notes": ["VASP then relaxed the perfect cell and three of the defect's structures in DD-RSH-CAM, on the same lattice. The perfect cell's atoms moved by up to 0.11 Å, which gained 0.68 eV, and the defect's structures were given the same moves beforehand. The valence-band top is the perfect cell's highest level, moved by r²SCAN's step from its k-point to the true top. The gap of 6.62 eV is DD-RSH-CAM's by our DFT code on r²SCAN's structure, plus the 0.13 eV by which relaxing widened it at the cell's k-point. DD-RSH-CAM's share of exact exchange falls from 100% at short range to 31% at long range, which is the inverse of the crystal's electronic permittivity, and is half way between at 0.4 Å.", "The study in r²SCAN has these doubts. No charge more negative than +1 was calculated. The defect may rearrange again to take more carriers, so which of those are stable isn't known. The hybrid started only from its structures, so a level beside a charge of 0 isn't settled here either.", "With r²SCAN, VASP also relaxed the states that are stable or nearly so in a larger supercell, of 224 atoms whose images lie 16.1 Å apart, and corrected them likewise. That changed their energies by −0.25 eV at +3, −0.08 eV at +2 and −0.01 eV at +1. DD-RSH-CAM wasn't run in that cell, and its energies at those charges are given the same changes. A still larger cell might move a level by up to as much again, either way.", "As the Fermi level rises through the gap, the defect's charge seems to go from +3 to +1, then 0. (+3/+1) lies 4.53 eV above the valence-band top and 2.09 eV below the conduction-band bottom. It takes more than one electron at once (negative U), and there the charge +2 lies 0.52 eV higher. (+1/0) is shallow: no supercell had that charge, and a hydrogen-like model with a calculated band mass of 0.37 free-electron masses binds it by roughly 0.041 eV. No negative state was found to be stable in the gap.", "Counting from the valence-band top, the study from r²SCAN's energies, in HSE06's gap of 4.5 eV, has (+3/+1) at 2.88 eV; (+1/0) shallow, about 0.041 eV from the conduction-band bottom by a hydrogen-like model. That puts (+3/+1) 1.65 eV below HSE06's conduction-band bottom. Not all of that study's levels are settled.", "At a charge of +3, it has 5 O at 1.80 to 2.09 Å, and one O atom has moved 1.1 Å towards it. At a charge of +1, it has 3 O at 1.94 to 2.24 Å, and one O atom has moved 0.7 Å away from it.", "The defect's own relaxation in DD-RSH-CAM gained 0.51 eV at +3, 0.19 eV at +2 and 0.15 eV at +1.", "At a charge of +3 at least one starting structure didn't settle, or rearranged the whole cell, and is left out. No run was made at a charge of 0, so a deeper state there isn't ruled out. No run was made at a negative charge, since the search stops where PBEsol shows no level of the defect's own for more electrons, so such a state isn't ruled out. No search was made for a distortion that traps its electron on the host's atoms, and one so light is taken to stay free."]}, "run_times": {"this_property": ["Our DFT code, r²SCAN DFPT permittivity and Born charges with their ground state (56 atoms, 16 k-points, further k-points of its own for the field's response): 1.8 min on 16 vCPUs (AMD EPYC).", "Our DFT code, RPA@r²SCAN dielectric matrix at one q-point with its ground state (56 atoms, 1 k-point, 3,296 empty bands, 100 eV screening cutoff): 6.2 min on 16 vCPUs (Intel Xeon).", "Our DFT code, DD-RSH-CAM single point (56 atoms, 8 k-points): 5.1 min on 32 vCPUs (Intel Xeon).", "Our DFT code, DD-RSH-CAM's screened stand-in single point with band energies (56 atoms, 8 k-points, bands at 5 k-points): 7.2 min on 32 vCPUs (Intel Xeon).", "Our DFT code, r²SCAN single point (56 atoms, 16 k-points): 11 s on 16 vCPUs (AMD EPYC).", "Our DFT code, HSE06 single point with band energies (56 atoms, 8 k-points, bands at 5 k-points): 5.8 min on 32 vCPUs (AMD EPYC).", "Our DFT code, r²SCAN single point with band energies (56 atoms, 36 k-points, bands at 4 k-points): 20 s on 16 vCPUs (AMD EPYC).", "Our DFT code, r²SCAN DFPT Γ-point phonons, permittivity and Born charges with their ground state (56 atoms, 16 k-points, further k-points of its own for the field's response): 9.4 min on 16 vCPUs (AMD EPYC).", "pydefect, finite-size charge corrections, 77 runs: 2 to 4 s each on 4 vCPUs, summing to 3.0 min.", "Its runs, timed or not, include those on the perfect crystal, and the semilocal search for the defect's structures."]}}